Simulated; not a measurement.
{"material": "amorphous Al₅₇Hf₄₃ oxynitride with 50% N", "family": "amorphous high-κ oxides", "design": {"base": "Hf", "second": "Al", "second_percent": 57, "third": null, "third_percent": 0, "fourth": null, "fourth_percent": 0, "nitrogen": 50}, "nominal_atomic_percent": {"Al": 24.03, "Hf": 18.13, "N": 28.92, "O": 28.92}, "method": "The learned potential PET-MAD-S 1.6 cooled 6 melts of about 100 atoms (starting temperature 4100 to 4500 K) at 90 to 290 K/ps, with its pressure corrected to DFT's, to 45% of their starting temperature, and then to 300 K in a few ps. r²SCAN+rVV10 then relaxed each glass's atoms and volume at 0 K. Springs kept the hot anions from pairing. So fast a quench leaves more disorder than a real glass has, and the composition may really crystallise or unmix. VASP then calculated the cells in r²SCAN+rVV10 at one k-point, without spin. A cell counts as relaxed if no force is over 0.15 eV/Å. A learned potential proposes how the ions follow a strain or a field, and directions in which it slides are pinned. That can leave one cell's modulus a fifth too high. The moduli are Voigt's averages, an upper bound. Neighbours are counted within 1.32 times the cation's usual distance to its three nearest anions, and their means are over the cations. The mean bond length averages each kind of bond's median. The formation energy is from the elements' crystals and molecules, whose runs had their own cutoff and k-meshes, with no correction. The electrons' responses are plain r²SCAN's. The spectrum is of independent electrons on a finer mesh, with the empty bands raised by HSE06's shift. Tauc's line is fitted where α is 30,000 to 200,000 per cm, and no gap is given where it ends well below the cells' lowest transitions. The index is at 633 nm, from ε∞ in a finite field, with that spectrum's dispersion.", "check_against_measurements": {"summary": "Against measurements on dense films and bulk glasses of oxides and oxynitrides, this method's mean error, and its root-mean-square error in a change, were: density 1% low and 5% (45 cases); Young's modulus 18% low and 21% (29 cases); index 1% high and 3% (34 cases); dielectric constant κ 3% low and 37% (76 cases); Tauc gap 13% low and 23% (31 cases, and 1 with no value). Over amorphous materials of all sorts, they were 1% high and 2% for 50 bond lengths, and 1% high and 13% for 53 coordination numbers. No formation energy or thermal conductivity was compared.", "properties": {"density": {"bar": "met", "least_change_taken_as_resolved": "12%"}, "Young's modulus": {"bar": "missed, with an error in a change of 21% (23% among films), against a bar of 11% and 64% for predicting no change", "least_change_taken_as_resolved": "26%"}, "refractive index": {"bar": "missed, with an error in a change of 4.1% among films, against a bar of 3.5% and 19% for predicting no change", "least_change_taken_as_resolved": "7%"}, "dielectric constant κ": {"bar": "missed, with an error in a change of 37% (45% among films), against a bar of 15% and 90% for predicting no change", "least_change_taken_as_resolved": "57%"}, "Tauc gap": {"bar": "missed, with an error in a change of 23%, against a bar of 9% and 39% for predicting no change", "least_change_taken_as_resolved": "26%"}, "mean bond length": {"bar": "missed, with an error in a change of 2.7% among films, against a bar of 2% and 22% for predicting no change", "least_change_taken_as_resolved": "4%"}, "mean coordination number": {"bar": "missed, with an error in a change of 13% (15% among films), against a bar of 10% and 69% for predicting no change", "least_change_taken_as_resolved": "17%"}}}, "density_g_per_cm3": {"mean": 6.621, "standard_error": 0.078, "cells": 6}, "youngs_modulus_gpa": {"mean": 178.257, "standard_error": 4.374, "cells": 6}, "refractive_index": {"mean": 2.185, "standard_error": 0.015, "cells": 4}, "static_dielectric_constant": {"mean": 17.023, "standard_error": 0.833, "cells": 4}, "tauc_gap_ev": {"mean": 3.753, "standard_error": 0.036, "cells": 4}, "mean_coordination": {"mean": 4.889, "standard_error": 0.043, "cells": 6}, "mean_bond_length_angstrom": {"mean": 1.996, "standard_error": 0.002, "cells": 6}, "formation_energy_ev_per_atom": {"mean": -2.417, "standard_error": 0.008, "cells": 6}, "reuss_lower_bound_on_youngs_modulus_gpa": 165.395, "neighbours": {"Al": {"N": {"number": 2.222, "median_distance_angstrom": 1.876}, "O": {"number": 1.972, "median_distance_angstrom": 1.803}}, "Hf": {"N": {"number": 3.367, "median_distance_angstrom": 2.148}, "O": {"number": 2.44, "median_distance_angstrom": 2.137}}, "N": {"Al": {"number": 1.839, "median_distance_angstrom": 1.876}, "Hf": {"number": 2.109, "median_distance_angstrom": 2.148}}, "O": {"Al": {"number": 1.642, "median_distance_angstrom": 1.803}, "Hf": {"number": 1.538, "median_distance_angstrom": 2.137}}}, "spectrum": {"note": "Near and below the gap it includes the defect states that so fast a quench leaves.", "photon_energy_ev": [2.8, 3.3, 3.8, 4.3, 4.8, 5.3, 5.8, 6.3, 6.8], "epsilon_2": [0.0, 0.0, 0.079, 0.399, 1.26, 2.436, 3.259, 4.035, 4.55]}, "notes_on_the_results": {"remarks": ["1 of the 6 melts showed Bragg peaks at first, and ended amorphous only when cooled again, faster.", "HSE06's highest filled and lowest empty levels at Γ, which may be a defect's, lie 3.89, 3.59, 3.91, 3.54 eV apart in the cells. It puts the six levels on each side of the gap 0.84 eV further apart, on average, than r²SCAN does.", "Tauc's line is fitted to the cells' mean r²SCAN spectrum of independent electrons, raised by that much, where α is 30,000 to 200,000 cm⁻¹. α first reaches 10,000 cm⁻¹ at 4.05 eV and 100,000 cm⁻¹ at 4.75 eV.", "The cells' own indices are 2.145, 2.207, 2.178, 2.210, and those cells' mean density is 6.631 g/cm³."]}, "run_times": ["melt and quench on the learned potential PET-MAD-S 1.6 (with VASP's single points, to correct its pressure), 6 runs (97 to 102 atoms): 6,168 to 13,751 s each on 4 vCPUs (AMD EPYC).", "r²SCAN+rVV10 relaxation in VASP, 6 runs (97 to 102 atoms): 316 to 778 s each on 16 vCPUs (AMD EPYC).", "r²SCAN response to a field in VASP, 4 runs (97 to 102 atoms): 1,249 to 1,482 s each on 16 vCPUs (AMD EPYC, Intel Xeon).", "r²SCAN+rVV10 force constants in VASP, 4 runs (97 to 102 atoms): 567 to 857 s each on 16 vCPUs (AMD EPYC).", "r²SCAN+rVV10 elastic constants in VASP, 6 runs (97 to 102 atoms): 689 to 1,421 s each on 16 vCPUs (AMD EPYC, Intel Xeon).", "HSE06 levels in VASP, 4 runs (97 to 102 atoms): 136 to 161 s each on 16 vCPUs (AMD EPYC, Intel Xeon).", "r²SCAN optical spectrum in VASP, 4 runs (97 to 102 atoms): 445 to 796 s each on 16 vCPUs (AMD EPYC)."]}